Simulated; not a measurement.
{"formula": "CuAs2O4", "space_group": "P4_2/mbc", "property": "infrared spectrum", "method": {"name": "r²SCAN, from the harmonic vibrations at Γ and the Born charges, with those charges from Berry phases, and with the electronic permittivity in HSE06", "program": "dft", "known_error": "In our tests of r²SCAN on 200 measured infrared and Raman lines of 41 crystals, half of the frequencies were within 1.6% and nine in ten within 7%, soft ones worst, but no intensity was compared with a measurement; none of those tests was on a magnet."}, "notes": ["In our tests HSE06's electronic permittivity was 5% below the measured one in MnO, and 7 to 25% below PBEsol+U's in four oxides.", "By symmetry, the optical modes are 5A1g + 7B1g + 5B2g + 9Eg, seen in Raman spectra alone; 4A2u + 12Eu, seen in infrared spectra alone; and 3A1u + 7A2g + 5B1u + 3B2u, seen in neither.", "Only a few kinds of bond are examined in naming a mode's motion, so it may also stretch others.", "The lines are at their harmonic, transverse frequencies. Stability away from Γ wasn't calculated. Intensities are areas, averaged over directions and for a mole of the formula as it's written. A relative one has the largest as 100, and is null where symmetry forbids the line. Brackets give the direction of the field that is absorbed. Only the main shares of the kinetic energy are given.", "The remaining notes are on the crystal's structure and ground state.", "r²SCAN can choose the wrong magnetic order, or give one to a crystal that really has none."], "caution": "The crystal's structure or ground state is in some doubt; see the notes after the results.", "structure": {"cell": {"a": 8.683, "c": 5.543}, "sites": [["Cu", "4d", 0, 0.5, 0.25], ["As", "8h", 0.1587, 0.2035, 0], ["O", "8g", 0.2047, 0.7047, 0.25], ["O", "8h", 0.1222, 0.4039, 0]], "relaxed_in": "r²SCAN", "starting_structure": "a measured one from the Crystallography Open Database"}, "values": {"infrared_active_lines": 16, "strongest_line_cm-1": 487, "its_intensity_km_per_mol": 2365, "total_intensity_km_per_mol": 4426, "highest_polar_longitudinal_frequency_cm-1": 777, "lines": [{"frequency_cm-1": 32, "symmetry": "B1g", "relative_intensity": null, "raman_active": true, "kinetic_energy": "As 72%, O 28%"}, {"frequency_cm-1": 50, "symmetry": "Eg", "relative_intensity": null, "raman_active": true, "kinetic_energy": "As 65%, O 22%"}, {"frequency_cm-1": 57, "symmetry": "B1u", "relative_intensity": null, "raman_active": false, "kinetic_energy": "O 67%, Cu 31%"}, {"frequency_cm-1": 61, "symmetry": "B1u", "relative_intensity": null, "raman_active": false, "kinetic_energy": "As 75%, O 17%"}, {"frequency_cm-1": 66, "symmetry": "A2g", "relative_intensity": null, "raman_active": false, "kinetic_energy": "As 73%, O 27%"}, {"frequency_cm-1": 67, "symmetry": "Eu (⊥ c)", "relative_intensity": 0, "raman_active": false, "kinetic_energy": "As 48%, Cu 30%, O 23%"}, {"frequency_cm-1": 79, "symmetry": "Eu (⊥ c)", "relative_intensity": 0, "raman_active": false, "kinetic_energy": "As 46%, Cu 34%, O 20%"}, {"frequency_cm-1": 84, "symmetry": "A2u (∥ c)", "relative_intensity": 0, "raman_active": false, "kinetic_energy": "O 58%, As 24%, Cu 18%"}, {"frequency_cm-1": 102, "symmetry": "Eg", "relative_intensity": null, "raman_active": true, "kinetic_energy": "Cu 81%"}, {"frequency_cm-1": 116, "symmetry": "A2g", "relative_intensity": null, "raman_active": false, "kinetic_energy": "As 68%, O 32%"}, {"frequency_cm-1": 122, "symmetry": "Eg", "relative_intensity": null, "raman_active": true, "kinetic_energy": "O 88%"}, {"frequency_cm-1": 131, "symmetry": "Eu (⊥ c)", "relative_intensity": 0, "raman_active": false, "kinetic_energy": "O 55%, As 38%"}, {"frequency_cm-1": 132, "symmetry": "A1g", "relative_intensity": null, "raman_active": true, "kinetic_energy": "As 73%, O 27%"}, {"frequency_cm-1": 134, "symmetry": "B1g", "relative_intensity": null, "raman_active": true, "kinetic_energy": "As 71%, O 29%"}, {"frequency_cm-1": 135, "symmetry": "B2g", "relative_intensity": null, "raman_active": true, "kinetic_energy": "As 70%, O 30%"}, {"frequency_cm-1": 165, "symmetry": "B1u", "relative_intensity": null, "raman_active": false, "kinetic_energy": "O 52%, Cu 38%"}, {"frequency_cm-1": 172, "symmetry": "A2u (∥ c)", "relative_intensity": 0, "raman_active": false, "kinetic_energy": "O 57%, Cu 35%"}, {"frequency_cm-1": 175, "symmetry": "Eu (⊥ c)", "relative_intensity": 2, "raman_active": false, "kinetic_energy": "As 62%, Cu 28%"}, {"frequency_cm-1": 184, "symmetry": "A1g", "relative_intensity": null, "raman_active": true, "kinetic_energy": "As 55%, O 45%"}, {"frequency_cm-1": 190, "symmetry": "Eg", "relative_intensity": null, "raman_active": true, "kinetic_energy": "Cu 62%, As 19%, O 19%"}, {"frequency_cm-1": 201, "symmetry": "B2g", "relative_intensity": null, "raman_active": true, "kinetic_energy": "As 64%, O 36%"}, {"frequency_cm-1": 222, "symmetry": "A2g", "relative_intensity": null, "raman_active": false, "kinetic_energy": "O 57%, Cu 31%"}, {"frequency_cm-1": 235, "symmetry": "B1g", "relative_intensity": null, "raman_active": true, "kinetic_energy": "O 55%, Cu 32%"}, {"frequency_cm-1": 248, "symmetry": "A1u", "relative_intensity": null, "raman_active": false, "kinetic_energy": "As 72%, O 28%"}, {"frequency_cm-1": 250, "symmetry": "Eu (⊥ c)", "relative_intensity": 1, "raman_active": false, "kinetic_energy": "O 35%, As 33%, Cu 32%"}, {"frequency_cm-1": 260, "symmetry": "B2u", "relative_intensity": null, "raman_active": false, "kinetic_energy": "As 80%, O 20%"}, {"frequency_cm-1": 269, "symmetry": "Eu (⊥ c)", "relative_intensity": 0, "raman_active": false, "kinetic_energy": "O 64%, As 20%, Cu 15%"}, {"frequency_cm-1": 270, "symmetry": "Eg", "relative_intensity": null, "raman_active": true, "kinetic_energy": "As 55%, Cu 31%"}, {"frequency_cm-1": 305, "symmetry": "B1g", "relative_intensity": null, "raman_active": true, "kinetic_energy": "O 59%, Cu 29%"}, {"frequency_cm-1": 327, "symmetry": "A2g", "relative_intensity": null, "raman_active": false, "kinetic_energy": "O 51%, Cu 39%"}, {"frequency_cm-1": 374, "symmetry": "A1g", "relative_intensity": null, "raman_active": true, "kinetic_energy": "O 56%, As 44%"}, {"frequency_cm-1": 380, "symmetry": "Eu (⊥ c)", "relative_intensity": 12, "raman_active": false, "kinetic_energy": "O 82%, As 17%"}, {"frequency_cm-1": 397, "symmetry": "B2g", "relative_intensity": null, "raman_active": true, "kinetic_energy": "O 62%, As 38%"}, {"frequency_cm-1": 401, "symmetry": "Eg", "relative_intensity": null, "raman_active": true, "kinetic_energy": "O 98%"}, {"frequency_cm-1": 412, "symmetry": "Eu (⊥ c)", "relative_intensity": 1, "raman_active": false, "kinetic_energy": "O 43%, As 33%, Cu 24%"}, {"frequency_cm-1": 422, "symmetry": "B1g", "relative_intensity": null, "raman_active": true, "kinetic_energy": "O 46%, Cu 37%, As 17%"}, {"frequency_cm-1": 430, "symmetry": "A1u", "relative_intensity": null, "raman_active": false, "kinetic_energy": "O 72%, As 28%"}, {"frequency_cm-1": 438, "symmetry": "A2g", "relative_intensity": null, "raman_active": false, "kinetic_energy": "O 54%, Cu 28%, As 18%"}, {"frequency_cm-1": 444, "symmetry": "Eg", "relative_intensity": null, "raman_active": true, "kinetic_energy": "O 74%, As 24%", "motion": "stretches As–O"}, {"frequency_cm-1": 459, "symmetry": "B2u", "relative_intensity": null, "raman_active": false, "kinetic_energy": "O 81%, As 19%", "motion": "stretches As–O"}, {"frequency_cm-1": 485, "symmetry": "B1u", "relative_intensity": null, "raman_active": false, "kinetic_energy": "O 86%", "motion": "stretches As–O"}, {"frequency_cm-1": 487, "symmetry": "A2u (∥ c)", "relative_intensity": 100, "raman_active": false, "kinetic_energy": "O 85%", "motion": "stretches As–O"}, {"frequency_cm-1": 487, "symmetry": "Eg", "relative_intensity": null, "raman_active": true, "kinetic_energy": "O 86%", "motion": "stretches As–O"}, {"frequency_cm-1": 491, "symmetry": "A1g", "relative_intensity": null, "raman_active": true, "kinetic_energy": "O 80%, As 20%"}, {"frequency_cm-1": 501, "symmetry": "Eu (⊥ c)", "relative_intensity": 20, "raman_active": false, "kinetic_energy": "O 77%, As 21%"}, {"frequency_cm-1": 510, "symmetry": "A2u (∥ c)", "relative_intensity": 2, "raman_active": false, "kinetic_energy": "O 78%, Cu 22%"}, {"frequency_cm-1": 511, "symmetry": "B1u", "relative_intensity": null, "raman_active": false, "kinetic_energy": "O 76%, Cu 22%"}, {"frequency_cm-1": 531, "symmetry": "B2g", "relative_intensity": null, "raman_active": true, "kinetic_energy": "O 82%, As 18%"}, {"frequency_cm-1": 562, "symmetry": "B2u", "relative_intensity": null, "raman_active": false, "kinetic_energy": "O 99%"}, {"frequency_cm-1": 566, "symmetry": "Eg", "relative_intensity": null, "raman_active": true, "kinetic_energy": "O 93%"}, {"frequency_cm-1": 575, "symmetry": "A1u", "relative_intensity": null, "raman_active": false, "kinetic_energy": "O 100%"}, {"frequency_cm-1": 588, "symmetry": "Eu (⊥ c)", "relative_intensity": 0, "raman_active": false, "kinetic_energy": "O 89%", "motion": "stretches As–O"}, {"frequency_cm-1": 623, "symmetry": "A2g", "relative_intensity": null, "raman_active": false, "kinetic_energy": "O 90%", "motion": "stretches As–O"}, {"frequency_cm-1": 641, "symmetry": "B1g", "relative_intensity": null, "raman_active": true, "kinetic_energy": "O 92%", "motion": "stretches As–O"}, {"frequency_cm-1": 705, "symmetry": "Eu (⊥ c)", "relative_intensity": 43, "raman_active": false, "kinetic_energy": "O 89%", "motion": "stretches As–O"}, {"frequency_cm-1": 749, "symmetry": "Eu (⊥ c)", "relative_intensity": 4, "raman_active": false, "kinetic_energy": "O 90%", "motion": "stretches As–O"}, {"frequency_cm-1": 753, "symmetry": "B1g", "relative_intensity": null, "raman_active": true, "kinetic_energy": "O 91%", "motion": "stretches As–O"}, {"frequency_cm-1": 762, "symmetry": "A1g", "relative_intensity": null, "raman_active": true, "kinetic_energy": "O 91%", "motion": "stretches As–O"}, {"frequency_cm-1": 782, "symmetry": "A2g", "relative_intensity": null, "raman_active": false, "kinetic_energy": "O 90%", "motion": "stretches As–O"}, {"frequency_cm-1": 784, "symmetry": "B2g", "relative_intensity": null, "raman_active": true, "kinetic_energy": "O 90%", "motion": "stretches As–O"}]}, "measured": ["The measured highest Raman-active phonon that isn't an LO mode is 810 cm⁻¹, a fitted shoulder of a band at 780 cm⁻¹, by Raman spectroscopy, on small, aggregated crystals (Bahfenne et al., American Mineralogist, 2011).", "A measured frequency includes anharmonicity, which a harmonic one leaves out, and a mode that the measurement doesn't see can lie higher."], "ground_state": {"method": "r²SCAN", "program": "dft", "energy_above_hull_meV_per_atom": 0, "magnetic_order": "ferromagnetic"}, "notes_on_the_results": {"notes": ["The Born charges, as means over directions and each element's atoms, are 2.02 for Cu, 2.73 for As and −1.87 for O. A line's dipole needn't follow from the mean Born charges, since their principal values run from 1.62 to 3.67 for As and from −3.88 to −0.61 for O.", "The remaining notes are on the crystal's structure and ground state.", "Without a U, the gap in r²SCAN of a compound with moments on an open d shell can be several times too narrow."]}, "run_times": {"this_property": ["r²SCAN finite-difference Γ-point phonons with their ground state (28 atoms, 45 k-points, spin-polarised): 12 min on 16 vCPUs (Intel Xeon).", "r²SCAN single point with Berry-phase polarisation, 14 runs (28 atoms, 96 k-points, spin-polarised): 2.0 to 6.6 min each on 16 vCPUs, summing to 59 min.", "HSE06 single point (28 atoms, 12 k-points, spin-polarised): 52 s on 16 vCPUs (Intel Xeon).", "HSE06 DFPT permittivity and Born charges with their ground state (28 atoms, 12 k-points, spin-polarised): 15 min on 32 vCPUs (AMD EPYC).", "Together these used 27 vCPU-hours."]}}